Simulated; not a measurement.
{"material": "amorphous In₈₈W₁₂ oxide", "family": "amorphous oxide semiconductors", "design": {"base": "In", "second": "W", "second_percent": 12, "third": null, "third_percent": 0, "fourth": null, "fourth_percent": 0}, "nominal_atomic_percent": {"In": 32.84, "O": 62.69, "W": 4.48}, "method": "One cell of this glass, which learned potentials quenched from the melt and DFT then relaxed. One cell's values scatter about the glass's. Springs kept the hot anions from pairing. So fast a quench leaves more disorder than a real glass has, and the composition may really crystallise or unmix. VASP then calculated the cells in r²SCAN+rVV10 at one k-point, without spin. A cell counts as relaxed if no force is over 0.15 eV/Å. A learned potential proposes how the ions follow a strain or a field, and directions in which it slides are pinned. That can leave one cell's modulus a fifth too high. The moduli are Voigt's averages, an upper bound. Neighbours are counted within 1.32 times the cation's usual distance to its three nearest anions, and their means are over the cations. The mean bond length averages each kind of bond's median. The formation energy is from the elements' crystals and molecules, whose runs had their own cutoff and k-meshes, with no correction. The electrons' responses are plain r²SCAN's. The spectrum is of independent electrons on a finer mesh, with the empty bands raised by HSE06's shift. Tauc's line is fitted where α is 30,000 to 200,000 per cm, and no gap is given where it ends well below the cells' lowest transitions. The index is at 633 nm, from ε∞ in a finite field, with that spectrum's dispersion.", "check_against_measurements": {"summary": "Against measurements on dense films and bulk glasses of oxides and oxynitrides, this method's mean error, and its root-mean-square error in a change, were: density 1% low and 5% (45 cases); Young's modulus 18% low and 21% (29 cases); index 1% high and 3% (34 cases); dielectric constant κ 3% low and 37% (76 cases); Tauc gap 13% low and 23% (31 cases, and 1 with no value). Over amorphous materials of all sorts, they were 1% high and 2% for 50 bond lengths, and 1% high and 13% for 53 coordination numbers. No formation energy or thermal conductivity was compared.", "properties": {"density": {"bar": "met", "least_change_taken_as_resolved": "12%"}, "Young's modulus": {"bar": "missed, with an error in a change of 21% (23% among films), against a bar of 11% and 64% for predicting no change", "least_change_taken_as_resolved": "26%"}, "refractive index": {"bar": "missed, with an error in a change of 4.1% among films, against a bar of 3.5% and 19% for predicting no change", "least_change_taken_as_resolved": "7%"}, "dielectric constant κ": {"bar": "missed, with an error in a change of 37% (45% among films), against a bar of 15% and 90% for predicting no change", "least_change_taken_as_resolved": "57%"}, "mean bond length": {"bar": "missed, with an error in a change of 2.7% among films, against a bar of 2% and 22% for predicting no change", "least_change_taken_as_resolved": "4%"}, "mean coordination number": {"bar": "missed, with an error in a change of 13% (15% among films), against a bar of 10% and 69% for predicting no change", "least_change_taken_as_resolved": "17%"}}}, "atoms_in_the_cell": {"In": 34, "O": 63, "W": 4}, "density_g_per_cm3": 6.991, "youngs_modulus_gpa": 106.0, "mean_coordination": 5.789, "mean_bond_length_angstrom": 2.131, "formation_energy_ev_per_atom": -1.876, "static_dielectric_constant": 15.34, "bulk_modulus_gpa": 100.035, "shear_modulus_gpa": 40.048, "hse06_gap_between_levels_at_gamma_ev": 2.683, "failures": [], "structure_from_the_learned_potential": {"cubic_cell_side_angstrom": 11.043, "positions_angstrom": {"In": [[1.434, 8.018, 9.831], [0.311, 9.736, 1.179], [6.675, 2.11, 10.062], [7.007, 9.307, 3.92], [8.658, 7.869, 1.218], [2.915, 3.939, 0.066], [4.273, 0.665, 4.989], [3.325, 0.226, 10.11], [10.314, 0.936, 4.541], [1.703, 9.639, 4.52], [0.773, 6.812, 6.886], [1.289, 6.736, 2.052], [10.871, 4.974, 10.479], [3.85, 5.808, 7.765], [9.416, 9.383, 6.219], [3.945, 7.233, 4.584], [7.154, 4.836, 8.199], [5.729, 4.134, 5.036], [1.215, 0.217, 7.546], [3.861, 9.079, 1.886], [9.113, 10.473, 9.692], [10.852, 3.521, 2.639], [0.364, 1.614, 10.582], [8.137, 4.459, 1.031], [1.798, 3.333, 7.854], [2.049, 1.169, 2.441], [3.526, 8.996, 7.392], [6.093, 9.609, 10.43], [8.292, 0.706, 1.662], [9.383, 7.405, 9.166], [6.616, 8.331, 7.249], [7.218, 0.604, 6.328], [4.748, 2.583, 7.657], [2.314, 3.945, 4.722]], "O": [[9.235, 4.261, 7.679], [2.074, 8.427, 0.72], [1.023, 2.324, 3.988], [4.561, 10.462, 0.512], [2.58, 7.283, 8.309], [7.014, 6.225, 1.236], [1.61, 5.615, 0.277], [7.879, 9.725, 2.04], [5.288, 9.273, 8.542], [0.283, 2.276, 6.886], [6.772, 4.535, 10.344], [2.167, 8.045, 5.795], [3.26, 10.726, 3.395], [7.978, 8.629, 10.338], [1.751, 0.208, 0.547], [4.5, 2.491, 0.654], [9.984, 3.588, 0.755], [7.372, 0.218, 10.651], [3.879, 2.354, 3.301], [5.211, 8.371, 3.363], [8.949, 1.738, 6.464], [0.164, 3.33, 9.253], [4.947, 1.183, 9.162], [4.34, 5.248, 0.885], [7.169, 2.51, 1.064], [10.616, 7.943, 2.031], [2.242, 9.864, 8.881], [8.523, 10.699, 4.804], [9.4, 1.942, 3.016], [7.763, 6.772, 8.057], [9.252, 6.17, 10.991], [0.523, 10.711, 3.097], [5.762, 2.049, 5.634], [6.195, 3.816, 3.009], [9.156, 4.966, 3.181], [0.154, 10.543, 5.814], [1.149, 5.021, 3.28], [10.516, 8.338, 7.539], [1.945, 5.068, 6.598], [10.545, 0.599, 8.71], [8.028, 10.122, 7.715], [4.79, 7.429, 6.508], [8.11, 7.364, 3.242], [7.871, 8.052, 5.547], [2.072, 1.549, 9.063], [8.872, 2.204, 9.489], [0.179, 6.339, 8.945], [2.521, 7.978, 3.209], [3.159, 2.569, 6.255], [5.81, 10.281, 5.56], [1.496, 2.779, 1.083], [3.398, 4.067, 9.048], [4.022, 5.163, 4.456], [5.285, 6.297, 9.3], [10.614, 8.919, 10.293], [10.249, 6.511, 5.295], [2.885, 10.692, 6.232], [10.029, 0.291, 0.493], [6.101, 0.839, 2.774], [6.828, 2.729, 8.075], [5.34, 4.595, 7.044], [5.186, 7.863, 0.398], [7.484, 5.25, 5.385]], "W": [[9.706, 2.557, 7.929], [8.707, 6.194, 4.458], [5.416, 2.382, 2.235], [5.604, 6.135, 0.029]]}}, "structure_relaxed_by_dft": {"cubic_cell_side_angstrom": 11.028, "positions_angstrom": {"In": [[1.433, 8.008, 9.815], [0.311, 9.728, 1.185], [6.672, 2.108, 10.04], [6.995, 9.304, 3.912], [8.646, 7.858, 1.215], [2.916, 3.921, 0.055], [4.276, 0.649, 4.982], [3.32, 0.24, 10.111], [10.293, 0.955, 4.549], [1.695, 9.627, 4.521], [0.776, 6.802, 6.878], [1.288, 6.73, 2.045], [10.857, 4.967, 10.464], [3.855, 5.801, 7.747], [9.417, 9.365, 6.194], [3.931, 7.223, 4.582], [7.155, 4.821, 8.176], [5.733, 4.134, 5.018], [1.217, 0.22, 7.541], [3.855, 9.069, 1.886], [9.101, 10.455, 9.674], [10.832, 3.526, 2.633], [0.346, 1.627, 10.583], [8.121, 4.441, 1.035], [1.805, 3.332, 7.84], [2.041, 1.175, 2.447], [3.525, 8.987, 7.39], [6.083, 9.596, 10.428], [8.284, 0.706, 1.665], [9.366, 7.391, 9.15], [6.609, 8.327, 7.233], [7.214, 0.617, 6.331], [4.754, 2.568, 7.631], [2.317, 3.934, 4.704]], "O": [[9.226, 4.261, 7.674], [2.073, 8.415, 0.719], [1.008, 2.326, 3.992], [4.559, 10.461, 0.525], [2.582, 7.27, 8.3], [6.993, 6.209, 1.235], [1.614, 5.605, 0.272], [7.85, 9.718, 2.024], [5.282, 9.269, 8.537], [0.288, 2.274, 6.878], [6.757, 4.518, 10.318], [2.163, 8.035, 5.794], [3.254, 10.716, 3.394], [7.954, 8.602, 10.323], [1.747, 0.214, 0.555], [4.48, 2.461, 0.647], [9.971, 3.56, 0.738], [7.365, 0.219, 10.627], [3.853, 2.371, 3.297], [5.2, 8.368, 3.37], [8.958, 1.737, 6.433], [0.164, 3.329, 9.229], [4.94, 1.19, 9.152], [4.337, 5.223, 0.894], [7.142, 2.494, 1.068], [10.597, 7.936, 2.047], [2.237, 9.855, 8.88], [8.511, 10.686, 4.788], [9.375, 1.957, 3.015], [7.748, 6.763, 8.046], [9.235, 6.152, 10.981], [0.515, 10.702, 3.102], [5.756, 2.041, 5.607], [6.187, 3.813, 2.997], [9.152, 4.976, 3.162], [0.154, 10.534, 5.809], [1.156, 5.015, 3.264], [10.509, 8.336, 7.535], [1.946, 5.06, 6.575], [10.525, 0.607, 8.69], [8.029, 10.106, 7.693], [4.792, 7.416, 6.499], [8.078, 7.364, 3.225], [7.876, 8.025, 5.531], [2.066, 1.557, 9.065], [8.872, 2.2, 9.501], [0.177, 6.322, 8.926], [2.51, 7.97, 3.209], [3.151, 2.557, 6.239], [5.81, 10.255, 5.574], [1.49, 2.786, 1.092], [3.405, 4.06, 9.027], [4.018, 5.157, 4.452], [5.278, 6.294, 9.283], [10.593, 8.903, 10.288], [10.247, 6.518, 5.288], [2.884, 10.68, 6.228], [10.013, 0.29, 0.499], [6.075, 0.826, 2.801], [6.854, 2.693, 8.034], [5.344, 4.577, 7.03], [5.153, 7.855, 0.41], [7.491, 5.236, 5.381]], "W": [[9.697, 2.549, 7.924], [8.698, 6.207, 4.452], [5.398, 2.37, 2.234], [5.588, 6.128, 0.029]]}}, "run_times": ["melt and quench on the learned potential PET-MAD-S 1.6 (with VASP's single points, to correct its pressure), 4 runs (96 to 101 atoms): 2,699 to 4,287 s each on 16 vCPUs (AMD EPYC).", "r²SCAN+rVV10 relaxation in VASP, 6 runs (96 to 101 atoms): 643 to 3,855 s each on 16 vCPUs (AMD EPYC, Intel Xeon).", "r²SCAN response to a field in VASP, 4 runs (96 to 101 atoms): 1,227 to 3,182 s each on 16 vCPUs (AMD EPYC).", "r²SCAN+rVV10 force constants in VASP, 4 runs (96 to 101 atoms): 648 to 1,571 s each on 16 vCPUs (AMD EPYC).", "r²SCAN+rVV10 elastic constants in VASP, with no result: 1,294 s on 16 vCPUs (AMD EPYC).", "HSE06 levels in VASP, 4 runs (96 to 101 atoms): 227 to 560 s each on 16 vCPUs (AMD EPYC, Intel Xeon).", "r²SCAN optical spectrum in VASP, 4 runs (96 to 101 atoms): 1,118 to 2,823 s each on 16 vCPUs (AMD EPYC).", "melt and quench on the learned potential PET-MAD-S 1.6, 2 runs (100 atoms): 2,614 to 3,240 s each on 16 vCPUs (AMD EPYC, Intel Xeon).", "r²SCAN+rVV10 elastic constants in VASP, 4 runs (100 to 101 atoms): 995 to 1,845 s each on 16 vCPUs (AMD EPYC)."]}